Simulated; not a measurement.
{"formula": "Y6NiI10", "space_group": "P-1", "property": "Bader charges", "method": {"name": "r²SCAN+rVV10, with Bader's analysis of the density", "program": "our DFT code", "known_error": "In our tests on over 100 crystals, our DFT code's and VASP's mean charges of an element differed by 0.01 e in the median, and by about 0.3 e at most, in perchlorates, where our DFT code's match a calculation with all the electrons."}, "notes": ["Sites are numbered by element in the order of the structure's list, and are given only where an element's atoms differ by 0.05 e or more.", "A Bader charge is not an oxidation state: in a salt it's usually smaller, and in an alloy it also counts how the atoms share the space.", "Our own script averages the atoms' charges, and gives any maximum of the density on a bond between two like atoms of a non-metal or metalloid to those atoms.", "The values leave out spin–orbit coupling."], "caution": "The crystal's structure or ground state is in some doubt; see the notes after the results.", "values": {"mean_charges_e": {"Y": 1.71, "Ni": -3.02, "I": -0.73}, "charges_of_unlike_sites_e": {"I1": -0.73, "I2": -0.72, "I3": -0.73, "I4": -0.68, "I5": -0.77}, "mean_basin_volumes_Å3": {"Y": 17.1, "Ni": 34.5, "I": 47.6}}, "structure": {"cell": {"a": 7.572, "b": 9.507, "c": 9.516, "alpha": 107.5, "beta": 97.12, "gamma": 105.09}, "sites": [["Y", "2i", 0.0284, 0.7153, 0.9142], ["Y", "2i", 0.1125, 0.0387, 0.7597], ["Y", "2i", 0.3475, 0.1246, 0.1645], ["Ni", "1a", 0, 0, 0], ["I", "2i", 0.0875, 0.3737, 0.8141], ["I", "2i", 0.2157, 0.7342, 0.6438], ["I", "2i", 0.2688, 0.0907, 0.4683], ["I", "2i", 0.3632, 0.4612, 0.2773], ["I", "2i", 0.4516, 0.8101, 0.0948]], "relaxed_in": "r²SCAN+rVV10", "starting_structure": "a measured one from the Crystallography Open Database"}, "ground_state": {"method": "r²SCAN+rVV10", "program": "our DFT code", "energy_above_hull_meV_per_atom": 0, "magnetic_order": "none"}, "notes_on_the_results": {"notes": ["The remaining notes are on the crystal's structure and ground state.", "At its size, the gap in r²SCAN+rVV10 is typically 20 to 40% too narrow, by our tests, and can be under half the real one."]}, "run_times": {"this_property": ["Our DFT code, r²SCAN+rVV10 single point with Bader charges (17 atoms, 80 k-points): 38 s on 16 vCPUs (AMD EPYC)."]}}